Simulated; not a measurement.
{"material": "amorphous ZrSiO₄", "defect": "B in place of Si", "method": "These results are calculated by density functional theory, in the hybrid HSE06 unless a key names another functional. The film is modelled by 6 periodic cells, with no surface, which were chosen from 8 for a low energy, a wide gap and few dangling bonds. First the learned potential PET-MAD-S 1.6 quenched them from the melt at about 70 K/ps, with springs to keep hot anions from pairing. r²SCAN then aged each by keeping whichever of over 100 local disturbances lowered it, and r²SCAN+rVV10 relaxed it to zero stress. Plain r²SCAN then relaxed its atoms once more. Each site is a random Si atom of a cell. The film only relaxes about the defect, and isn't melted or annealed with it, so an impurity that was there during growth may be bonded otherwise. Our plane-wave PAW DFT code relaxed each charge at fixed volume and spin, first in r²SCAN (500 eV) from distorted starts and from the neighbouring charges' structures, and then in HSE06 (450 eV) from the best of those, at Γ. Spin–orbit coupling and zero-point motion are left out. Charged cells have Kumagai and Oba's correction, and vertical levels that of Gake et al., both in our own code, with the film's dielectric constants from perturbation theory in r²SCAN, at Γ in one to three of its cells.", "known_error": "In our tests, mostly on vacancies, H and main-group guests in oxides and nitrides, a site's thermodynamic level in HSE06 moved by 0.05 eV in VASP at the same structures (root mean square), by 0.2 in a cell four times as large, and by 0.2 with 60% more starts, which moved a mean of six sites by 0.1. Most hardly moved, and a few by 1 eV or more. Those starts moved HSE06's vertical levels by 0.4 eV, and formation energies in both HSE06 and r²SCAN by 0.2, apart from two sites in Si₃N₄. Where we compared them, HSE06's gaps of such cells lay from about 1.5 eV under measured ones (SiO₂ and AlN) to about 1 over (Nb₂O₅), so whether a level near an edge is in a real film's gap isn't settled.", "check_against_measurements": "In HSE06, eleven vertical levels in amorphous oxides were 0.9 eV from measured absorption, photoemission and detrapping energies (root mean square), which misses our bar of 0.6, though an absorption also has the attraction that these leave out. The error in a change was 1.2 eV, against 2.1 for predicting none. HSE06's thermodynamic levels in two silicate glasses failed against redox potentials in melts: under 80% of pairs were in order, and changes were worse than predicting none. A melt compensates each charge and these cells don't, and the errors follow the defect's charge, by about 1 eV for each unit.", "definitions": "A level is the Fermi level at which two relaxed charges are equal in energy, whatever barrier lies between them. A vertical level keeps the atoms of its first charge, and has no attraction between electron and hole. Each method's edges are its own highest filled and lowest empty levels of the same cell with nothing added. They can be tail states, and they and the film's own traps can lie on the miscoordinated atoms that a fast quench leaves. U is the level at which a charge gains an electron less that at which it loses one. It is given only at sites where every carrier is on or beside the defect, and the spin on the B changes in both steps with no bond between anions made or broken, so its mean needn't be the difference of the mean levels. A carrier counts as spread if under about half of it lies in a sphere of 15 atoms' volume. So small a cell can't hold a shallow, hydrogen-like state. A state with no unpaired electron is spin-restricted. Each method has its own state of each charge, which is the lowest that it found, except that one with a spread carrier has to be 0.7 eV lower to count, and one with a carrier trapped elsewhere 0.5 eV. Charges that weren't tried can be lower, as the film itself can trap further carriers. A bond is any contact within 0.45 Å of the covalent radii's sum that no third atom bridges at over 80°. Formation energies have the Fermi level at the method's own valence edge, and exchange atoms with α-rhombohedral B and Si. They leave out what the glass itself gained, where undoing the defect shows a gain. If the B held all the change, its formal valence would be the charge plus 4.", "charges_tried": ["0", "−1"], "sites": 6, "levels": [{"charges": "0/−1", "above_valence_edge_in_hse06_ev": {"mean": 1.13, "standard_deviation": 0.24, "sites": 6}, "below_conduction_edge_in_hse06_ev": {"mean": 4.44, "standard_deviation": 0.25, "sites": 6}, "above_valence_edge_by_site_in_hse06_ev": [0.78, 0.97, 1.26, 1.14, 1.16, 1.47], "above_valence_edge_where_all_carriers_are_on_or_beside_the_defect_in_hse06_ev": {"mean": 1.13, "standard_deviation": 0.26, "sites": 5}, "above_valence_edge_in_r2scan_ev": {"mean": 0.4, "standard_deviation": 0.17, "sites": 6}, "notes_on_hse06": ["At 5 of the 6 sites the spin changes on the atoms beside the B, and hardly on the B itself.", "At 1 of the 6 sites a carrier lies mainly on the film's atoms beyond the defect's first neighbours at charge 0, in a trap that the film has anyway or that the defect made."]}], "vertical_levels": [{"from_charge": "0", "to_charge": "−1", "above_valence_edge_in_hse06_ev": {"mean": 3.11, "standard_deviation": 0.62, "sites": 5}, "below_conduction_edge_in_hse06_ev": {"mean": 2.5, "standard_deviation": 0.58, "sites": 5}, "above_valence_edge_by_site_in_hse06_ev": [2.41, 2.67, 3.12, null, 3.36, 3.98], "notes_on_hse06": ["At 1 of the 6 sites there is no value, as a carrier lay away from the defect, the orbital nearest the gap wasn't the defect's, the changed state wasn't found on it, or a calculation failed. The mean leaves such sites out."]}, {"from_charge": "−1", "to_charge": "0", "above_valence_edge_in_hse06_ev": {"mean": 0.06, "sites": 1}, "below_conduction_edge_in_hse06_ev": {"mean": 5.55, "sites": 1}, "above_valence_edge_by_site_in_hse06_ev": [null, null, 0.06, null, null, null], "notes_on_hse06": ["At 5 of the 6 sites there is no value, as a carrier lay away from the defect, the orbital nearest the gap wasn't the defect's, the changed state wasn't found on it, or a calculation failed. The mean leaves such sites out."]}], "states_in_hse06": [{"charge": "0", "sites_by_where_its_carriers_lie": {"on or beside the defect": 5, "some trapped elsewhere in the film": 1}, "sites_where_it_is_the_lowest_of_the_charges_tried_somewhere_in_the_gap": 6, "sites_by_unpaired_electrons": {"1": 6}, "sites_by_element_with_most_spin": {"O": 6}, "the_guests_spin_and_bonds_are_of": "the 5 of these sites with no carrier elsewhere", "spin_on_the_added_B_where_the_state_has_unpaired_electrons": {"mean": -0.01, "standard_deviation": 0.0, "sites": 5}, "bonds_of_the_added_B": {"O": {"mean_number": 4.0, "mean_length_angstrom": 1.47}}, "formation_energy_in_r2scan_ev": {"mean": 3.75, "standard_deviation": 0.36, "sites": 6}}, {"charge": "−1", "sites_where_it_is_the_lowest_of_the_charges_tried_somewhere_in_the_gap": 6, "sites_by_unpaired_electrons": {"0": 6}, "bonds_of_the_added_B": {"O": {"mean_number": 3.5, "mean_length_angstrom": 1.43}}, "formation_energy_in_r2scan_ev": {"mean": 4.15, "standard_deviation": 0.48, "sites": 6}}], "film": {"cells": 6, "atoms_in_a_cell": {"O": 72, "Si": 18, "Zr": 18}, "atoms_of_all_its_cells_by_number_of_bonds_in_r2scan": {"O": {"2": 202, "3": 216, "4": 14}, "Si": {"4": 105, "5": 3}, "Zr": {"5": 14, "6": 57, "7": 35, "8": 2}}, "density_in_r2scan_rvv10_g_per_cm3": 3.78, "static_dielectric_constant_in_r2scan": 10.42, "electronic_dielectric_constant_in_r2scan": 3.32, "gap_in_hse06_ev": 5.57, "gap_in_r2scan_ev": 4.33, "cells_found_to_trap_one_hole_stably_with_nothing_added_in_hse06": "6 of 6", "level_of_that_hole_above_valence_edge_in_hse06_ev": {"mean": 0.85, "standard_deviation": 0.1, "sites": 6}, "cells_found_to_trap_one_electron_stably_with_nothing_added_in_hse06": "6 of 6", "level_of_that_electron_above_valence_edge_in_hse06_ev": {"mean": 5.01, "standard_deviation": 0.16, "sites": 6}}, "run_times": ["a batch of r²SCAN relaxations in our DFT code, 58 runs (108 atoms): 12 to 472 s each on 16 vCPUs (AMD EPYC, Intel Xeon).", "a batch of HSE06 relaxations in our DFT code, 26 runs (108 atoms): 44 to 1,095 s each on 16 vCPUs (AMD EPYC).", "a batch of HSE06 single points in our DFT code, 5 runs (108 atoms): 27 to 128 s each on 16 vCPUs (AMD EPYC)."]}